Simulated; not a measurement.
{"formula": "BaCr2As2", "space_group": "I4/mmm", "property": "magnetic moments under pressure", "method": {"name": "r²SCAN, from cells of slightly less and more volume with the shape and atoms relaxed, at 0 K", "program": "dft", "known_error": "In our tests of r²SCAN on three strongly magnetic metals, the net moment's fall with pressure was within 12% of the measured one in two of them, but three times too small in YFe₂, and in 29 crystals whose d ln m/d ln V was 1 or more, another meta-GGA found no magnetic order in half, and typically differed by a factor of two in the rest."}, "notes": ["r²SCAN can give V, Cr or Mn moments that are too large, or that the real metal lacks, and may then make it far too soft. In one test, on ten metals in which a third or more of the atoms were of those elements and had at least 1 μB, three bulk moduli were 24 to 43% below the measured ones, and the rest within 18%.", "The remaining notes are on the crystal's structure and ground state.", "r²SCAN can give a metal moments that are too large, or that the real one lacks, and can choose the wrong order.", "r²SCAN's large moments on Cr made several metals' volumes over 5% too large in our tests."], "values": {"log_moment_slope_with_log_volume": 0.44, "hydrostatic_bulk_modulus_GPa": 54.6}, "structure": {"cell": {"a": 4.177, "c": 12.958}, "sites": [["Ba", "2a", 0, 0, 0], ["Cr", "4d", 0, 0.5, 0.25], ["As", "4e", 0, 0, 0.3595]], "relaxed_in": "r²SCAN", "starting_structure": "a calculated one from the Materials Project"}, "ground_state": {"method": "r²SCAN", "program": "dft", "energy_above_hull_meV_per_atom": 0, "magnetic_order": "antiferromagnetic"}, "notes_on_the_results": {"notes": ["With 2% less and more volume (steps of 0.02 in ln V), and the shape and atoms relaxed, in the same magnetic order, the pressure changes by +1.14 and −1.04 GPa, which is a bulk modulus of 54.6 GPa. Each 1% of volume changes a by 0.32% and c by 0.37%.", "The integral of the spin density's size, which is 1.54 μB per atom, changes by −0.90% when squeezed and by +0.85% when stretched, so d ln m/d ln V is 0.44."]}, "run_times": {"this_property": ["r²SCAN relaxation in a fixed cell, 5 runs (10 atoms, 392 k-points, spin-polarised): from 14 s (1 step) to 18 s (3 steps) on 16 vCPUs (AMD EPYC), summing to 79 s."]}}